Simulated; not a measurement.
{"formula": "Tl2PaNpSe4", "space_group": "P2/m", "property": "band gap", "method": {"name": "HSE06, without phonons or spin–orbit coupling", "program": "dft", "known_error": "In our tests HSE06 left no gap in two magnets that are measured to have one of about 1 eV or more."}, "notes": ["The calculation keeps the crystal's symmetry, so it could miss a gap that needs orbitals or charges to order, or atoms to pair.", "The remaining notes are on the crystal's structure and ground state.", "Few compounds of Pa have been made, so a missing competing phase is likelier than usual.", "A partly filled 5f shell has several states in r²SCAN, and a calculation can end in one that is up to 0.1 eV per atom above the lowest, with another gap and another ranking of the magnetic orders.", "The ground state's moments on protactinium and neptunium are the spins alone, without the orbital moments that spin–orbit coupling brings. The real moments on protactinium and neptunium, and their order, may be quite different, or they may vanish.", "r²SCAN puts the filled 5f levels of protactinium and neptunium too high and the empty ones too low, which can close a gap.", "r²SCAN+rVV10 can give a metal moments that are too large, or that the real one lacks, and can choose the wrong order."], "caution": "Some of these results are doubtful; see the notes after them.", "values": {"band_gap_eV": 0.0}, "structure": {"cell": {"a": 7.277, "b": 4.135, "c": 8.168, "beta": 106.6}, "sites": [["Tl", "1a", 0, 0, 0], ["Tl", "1e", 0.5, 0.5, 0], ["Pa", "1f", 0, 0.5, 0.5], ["Np", "1g", 0.5, 0, 0.5], ["Se", "2m", 0.2347, 0, 0.7128], ["Se", "2n", 0.2567, 0.5, 0.2875]], "relaxed_in": "r²SCAN+rVV10", "starting_structure": "a calculated one from the Alexandria database"}, "ground_state": {"method": "r²SCAN+rVV10", "program": "dft", "energy_above_hull_meV_per_atom": 74, "band_gap_eV": 0.0, "band_gap_with_spin_orbit_eV": 0.0, "magnetic_order": "antiferromagnetic", "kind_of_order_is_decided_in_this_method": false}, "notes_on_the_results": {"notes": ["HSE06's state is the lower of two that were found with the d or f orbitals filled differently, by 2 meV per atom.", "The remaining notes are on the crystal's structure and ground state.", "The magnetic order is undecided, since the lowest states are too close to rank with confidence.", "Spin–orbit coupling takes the ground state's density of states at the Fermi level from 0.36 to 0.49 per eV per atom."]}, "run_times": {"this_property": ["HSE06 single point with band energies, 3 runs (16 atoms, 40 k-points, bands at 8 k-points, spin-polarised): 30 to 45 min each on 32 vCPUs (Intel Xeon), summing to 1.8 h.", "PBEsol+U single point, 3 runs (16 atoms, 6 k-points, spin-polarised): 48 s to 5.6 min each on 4 vCPUs (Intel Xeon), summing to 7.3 min.", "PBEsol+U search for the lowest filling of the orbitals (16 atoms, 6 k-points, spin-polarised, light settings): 8.8 min on 4 vCPUs (Intel Xeon).", "HSE06 single point with band energies, with its SCF unconverged, 2 runs (16 atoms, 40 k-points, bands at 8 k-points, spin-polarised): 7.8 to 11 min each on 32 vCPUs (Intel Xeon).", "Together these used 70 vCPU-hours."]}}